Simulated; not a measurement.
{"formula": "Li2Ag4InGa", "space_group": "P4/mmm", "property": "electric field gradients and quadrupole couplings", "method": {"name": "r²SCAN", "program": "dft", "known_error": "In our tests on 74 crystals, 83 quadrupole couplings of various elements lay typically 10% from the measured ones, and within 25% four times in five, though small ones can be far off."}, "notes": ["The gradients are for atoms at rest. Vzz is the tensor's principal value of largest size. A coupling is the size of eQVzz/h, for the isotope's tabulated quadrupole moment Q (Stone, IAEA, INDC(NDS)-0833, 2021). A site's number counts its element's sites in the structure's order.", "Spin–orbit coupling is left out, which can move the gradients at and beside In. In our tests it moved some heavy elements' by next to nothing, and Bi's in Bi₂Se₃ by over half."], "caution": "Some of these results are doubtful; see the notes after them.", "structure": {"cell": {"a": 4.451, "c": 6.741}, "sites": [["Li", "1a", 0, 0, 0], ["Li", "1d", 0.5, 0.5, 0.5], ["Ag", "4i", 0, 0.5, 0.2314], ["In", "1b", 0, 0, 0.5], ["Ga", "1c", 0.5, 0.5, 0]], "relaxed_in": "r²SCAN", "starting_structure": "a calculated one from the Open Quantum Materials Database"}, "values": {"sites": {"Li1": {"Vzz_1e21_V_per_m2": 0.01}, "Li2": {"Vzz_1e21_V_per_m2": -0.01}, "Ag": {"Vzz_1e21_V_per_m2": -0.88, "asymmetry": 0.57}, "In": {"Vzz_1e21_V_per_m2": -2.09, "asymmetry": 0.0, "isotope": "115In", "quadrupole_coupling_size_MHz": 39.1, "highest_NQR_line_MHz": 6.51}, "Ga": {"Vzz_1e21_V_per_m2": 1.36, "asymmetry": 0.0, "Vzz_axis": "along c", "isotope": "69Ga", "quadrupole_coupling_size_MHz": 5.62, "highest_NQR_line_MHz": 2.81}}}, "ground_state": {"method": "r²SCAN", "program": "dft", "energy_above_hull_meV_per_atom": 0, "magnetic_order": "none"}, "notes_on_the_results": {"notes": ["By Löwdin's projections, Ga's p orbital along the axis of Vzz holds 0.97 electrons, and the two across it 1.00 each on average. These counts move charge from anions to cations, so they compare only between sites with like neighbours, and to about 0.03 electron. In our tests an imbalance of under 0.2 electron followed the gradient poorly.", "At Li1, Li2, Ag and In, a coarser mesh of k-points may change the gradient by up to a quarter, or by 0.04 × 10²¹ V/m² where it is small.", "At Li1 the asymmetry comes out as 0.00, and 7Li's coupling and highest NQR line as 0.0097 and 0.0049 MHz. Only Vzz is given as a value, and it shows only that the gradient is near zero, since in a metal so small a one may be mostly the k-mesh's noise.", "At Li2 the asymmetry comes out as 0.00, and 7Li's coupling and highest NQR line as 0.0064 and 0.0032 MHz. Only Vzz is given as a value, and it shows only that the gradient is near zero, since in a metal so small a one may be mostly the k-mesh's noise."]}, "run_times": {"this_property": ["r²SCAN single point with electric field gradients (8 atoms, 2,916 k-points): 15 s on 16 vCPUs (Intel Xeon).", "r²SCAN single point with electric field gradients (8 atoms, 1,372 k-points): 46 s on 4 vCPUs (Intel Xeon).", "r²SCAN single point (8 atoms, 640 k-points): 31 s on 4 vCPUs (Intel Xeon).", "Together these used 9.1 vCPU-minutes."]}}